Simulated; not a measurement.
{"formula": "Ho4NiB14", "space_group": "P4/mnc", "property": "optical response and colour of a metal", "method": {"name": "r²SCAN", "program": "our DFT code", "known_error": "In our tests on 21 metals, its reflectance near 633 nm missed the measured one by 4 percentage points in the median, but by 19 to 28 in copper, TiN and AuAl₂, and in an earlier test by 38 in VN."}, "notes": ["The spectrum is that of independent particles, without local fields or spin–orbit coupling. The free electrons' damping isn't calculated, but taken as 0.1 eV. The transitions between bands are smeared by 0.1 eV, and their lifetimes, which would smooth peaks and dips, are left out.", "A reflectance is a flat surface's at normal incidence, and the colour is that of its mirror reflection in daylight. They and ε are means over polarisations. The film is free-standing and has that mean ε, and the sunlight is AM1.5G. The sphere is far smaller than the wavelength, and a value for a range is a mean over photon energy.", "The 4f electrons of Ho are held in the core, so every transition from or to them is missing.", "The lowest plasmon is taken as the first energy at which ε₁ rises through zero with an ε₂ under 2, or under 5 if that zero is sharp. The strongest peak of energy loss can lie far higher. Over 8 eV ε₁ often grazes zero, so the plasmon can be many eV wide, and another zero could have counted. Its energy hasn't been tested against measurement.", "The remaining notes are on the crystal's structure and ground state.", "Ho is calculated as trivalent, with its 4f electrons held in the core, so their moment and levels are left out. Its PAW file is pslibrary's, regenerated with an added f projector that was set by agreement with VASP."], "structure": {"cell": {"a": 7.195, "c": 7.445}, "sites": [["Ho", "8h", 0.1938, 0.3313, 0], ["Ni", "2a", 0, 0, 0], ["B", "4e", 0, 0, 0.3887], ["B", "8g", 0.0892, 0.5892, 0.25], ["B", "16i", 0.0391, 0.8256, 0.2314]], "relaxed_in": "r²SCAN", "starting_structure": "a measured one from the Crystallography Open Database"}, "values": {"unscreened_plasma_energy_of_free_electrons_eV": 2.46, "least_unscreened_plasma_energy_over_polarisations_eV": 2.22, "polarisation_of_plasmon_and_onset": "along c", "lowest_plasmon_eV": 19.62, "interband_onset_eV": null, "reflectance_percent": {"450 nm": 35, "550 nm": 46, "633 nm": 47, "650 nm": 48}, "permittivity_at_633_nm": {"ε1": 0.23, "ε2": 13}, "interband_ε2": {"0.5 eV": 84, "0.75 eV": 39, "1 eV": 22, "1.25 eV": 17, "1.5 eV": 17, "2 eV": 13, "3 eV": 8.2, "5 eV": 8.1}, "colour_CIELAB": {"L*": 73, "a*": -2, "b*": 11, "C*": 11}, "sunlight_absorbed_by_an_opaque_piece_percent": 50, "daylight_through_a_10_nm_film_percent": 39, "width_of_hyperbolic_range_eV": 0.0, "absorption_of_a_small_sphere_in_water_um2_per_um3": {"400 to 700 nm": 20, "700 to 1350 nm": 7.8}, "mean_interband_ε2_from_800_to_2500_nm": 31}, "ground_state": {"method": "r²SCAN", "program": "our DFT code", "energy_above_hull_meV_per_atom": 0, "magnetic_order_without_4f_moments": "none"}, "notes_on_the_results": {"notes": ["The free electrons' plasma energy is 2.46 eV (2.2 across c and 2.9 along c). The plasmon is given for light polarised along c, where the crystal conducts best. That polarisation's ε₁ first rises through zero at 2.97 eV, but with an ε₂ of 6.3 that is too damped to count as a plasmon. The lowest zero that is sharp, or has little loss, is the plasmon at 19.62 eV.", "For light polarised along c, the ε₂ of the transitions between bands is already over 1 at 0.3 eV, the lowest energy that is looked at, so no onset is given. A clear window, in which it stays under 1 just above the plasmon, is looked for only where the plasmon lies under 5 eV.", "At 633 nm, by axis, ε is 3.3 + 12i across c and −6.0 + 15i along c. Depending on the polarisation, it reflects 41% across c and 58% along c, a contrast of 18 points by the unrounded values.", "The absorption of a small sphere of it in water has no strong, clear peak between 0.5 and 5 eV, but rises to 41 μm² per μm³ by 5 eV. The sphere's plasmon needs ε₁ near −3.5 and a small ε₂.", "From 1.26 eV to 2.97 eV, ε₁ is negative for one polarisation and positive for another, and that is the widest of several such stretches. But to count as hyperbolic it has to be larger in size than ε₂ in both, and no such range is 0.05 eV wide. Within that stretch it comes nearest at 2.54 eV, where ε is 4.5 + 8.5i across c and −3.3 + 6.3i along c."]}, "run_times": {"this_property": ["Our DFT code, r²SCAN single point with independent-particle optics (38 atoms, 150 k-points, 179 empty bands, k·p interpolation between the k-points): 23 min on 16 vCPUs (AMD EPYC)."]}}